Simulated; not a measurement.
{"formula": "CdMn3Br8", "space_group": "R-3m", "property": "a calculation that gave no result", "of": {"calculation": "magnetocrystalline anisotropy", "settings": {"functional": "r2SCAN", "self-consistent": false}}, "method": {"name": "magnetocrystalline anisotropy, for the crystal as relaxed in r²SCAN+U+rVV10 (U = 1.7 eV on Mn)", "program": "dft"}, "notes": ["The remaining notes are on the crystal's structure and ground state.", "In our tests on five chlorides and bromides, the gap in r²SCAN with a U was up to 1.5 eV too narrow.", "r²SCAN+U+rVV10 can choose the wrong magnetic order, or give one to a crystal that really has none."], "structure": {"cell": {"a": 7.788, "c": 18.819}, "sites": [["Cd", "3a", 0, 0, 0], ["Mn", "9e", 0.5, 0, 0], ["Br", "6c", 0, 0, 0.253], ["Br", "18h", 0.1628, 0.8372, 0.5851]], "relaxed_in": "r²SCAN+U+rVV10 (U = 1.7 eV on Mn)", "starting_structure": "a calculated one from the Alexandria database"}, "ground_state": {"method": "r²SCAN+U+rVV10", "program": "dft", "energy_above_hull_meV_per_atom": 3, "magnetic_order": "antiferromagnetic"}, "notes_on_the_results": {"notes": ["The anisotropy is not settled, since the spins' response to spin–orbit coupling comes out unstable. An unstable response may be the method's fault, or the calculated collinear order may be no minimum."]}, "run_times": {"this_calculation": ["r²SCAN single point with force-theorem magnetic anisotropy, stopped by an error, 3 runs (24 atoms, 25 k-points, spin-polarised): 49 to 95 s each on 16 vCPUs (Intel Xeon), summing to 3.3 min."]}}